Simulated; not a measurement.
{"formula": "Sr3Pd2Sn9", "space_group": "Immm", "property": "optical response and colour of a metal", "method": {"name": "r²SCAN", "program": "dft", "known_error": "In our tests on 21 metals, its reflectance near 633 nm missed the measured one by 4 percentage points in the median, but by 19 to 28 in copper, TiN and AuAl₂, and in an earlier test by 38 in VN."}, "notes": ["The spectrum is that of independent particles, without local fields or spin–orbit coupling. The free electrons' damping isn't calculated, but taken as 0.1 eV. The transitions between bands are smeared by 0.1 eV, and their lifetimes, which would smooth peaks and dips, are left out.", "A reflectance is a flat surface's at normal incidence, and the colour is that of its mirror reflection in daylight. They and ε are means over polarisations. The film is free-standing and has that mean ε, and the sunlight is AM1.5G. The sphere is far smaller than the wavelength, and a value for a range is a mean over photon energy.", "The lowest plasmon is taken as the first energy at which ε₁ rises through zero with an ε₂ under 2, or under 5 if that zero is sharp. The strongest peak of energy loss can lie far higher. Over 8 eV ε₁ often grazes zero, so the plasmon can be many eV wide, and another zero could have counted. Its energy hasn't been tested against measurement.", "The remaining notes are on the crystal's structure and ground state.", "r²SCAN puts grey tin, the reference for Sn, about 0.1 eV per atom too far below white tin, the metal (against the real difference in Mehl et al., arXiv:2010.07168). So a metal's formation energy can be about 0.1 eV too high for each Sn atom, as our fit to measured intermetallics also finds, with a wide scatter. That changes its energy above the hull only where elemental Sn is a competing phase."], "values": {"unscreened_plasma_energy_of_free_electrons_eV": 3.68, "least_unscreened_plasma_energy_over_polarisations_eV": 3.48, "polarisation_of_plasmon_and_onset": "none, as they are those of the mean ε", "lowest_plasmon_eV": 12.4, "interband_onset_eV": null, "reflectance_percent": {"450 nm": 60, "550 nm": 60, "633 nm": 61, "650 nm": 62}, "permittivity_at_633_nm": {"ε1": -5.9, "ε2": 21}, "interband_ε2": {"0.5 eV": 99, "0.75 eV": 58, "1 eV": 32, "1.25 eV": 31, "1.5 eV": 30, "2 eV": 20, "3 eV": 13, "5 eV": 5.8}, "plasmonic_quality_−ε1/ε2_at_633_nm": 0.28, "colour_CIELAB": {"L*": 82, "a*": -1, "b*": 0, "C*": 1}, "sunlight_absorbed_by_an_opaque_piece_percent": 36, "daylight_through_a_10_nm_film_percent": 21, "width_of_hyperbolic_range_eV": 0.0, "absorption_of_a_small_sphere_in_water_um2_per_um3": {"400 to 700 nm": 15, "700 to 1350 nm": 4.7}, "mean_interband_ε2_from_800_to_2500_nm": 45}, "structure": {"cell": {"a": 4.575, "b": 12.496, "c": 13.289}, "sites": [["Sr", "2a", 0, 0, 0], ["Sr", "4i", 0, 0, 0.3099], ["Pd", "4h", 0, 0.2004, 0.5], ["Sn", "2d", 0.5, 0, 0.5], ["Sn", "8l", 0, 0.2926, 0.1289], ["Sn", "8l", 0, 0.3636, 0.3543]], "relaxed_in": "r²SCAN", "starting_structure": "a calculated one from the Alexandria database"}, "ground_state": {"method": "r²SCAN", "program": "dft", "energy_above_hull_meV_per_atom": 124, "magnetic_order": "none"}, "notes_on_the_results": {"notes": ["The free electrons' plasma energy is 3.68 eV (3.5 along a, 3.7 along b and 3.8 along c). With the transitions between bands, the lowest plasmon lies at 12.40 eV, where the mean ε₁ rises through zero and ε₂, with the free electrons' part, is 0.44.", "The mean ε₂ of the transitions between bands is already over 1 at 0.3 eV, the lowest energy that is looked at, so no onset is given. A clear window, in which it stays under 1 just above the plasmon, is looked for only where the plasmon lies under 5 eV.", "At 633 nm, by axis, ε is 4.8 + 20i along a, −8.0 + 22i along b and −15 + 21i along c. Depending on the polarisation, it reflects 51% along a, 63% along b and 70% along c, a contrast of 19 points.", "The absorption of a small sphere of it in water has no strong, clear peak between 0.5 and 5 eV, but rises to 93 μm² per μm³ by 5 eV. The sphere's plasmon needs ε₁ near −3.5 and a small ε₂.", "From 1.02 eV to 2.36 eV, ε₁ is negative for one polarisation and positive for another. But to count as hyperbolic it has to be larger in size than ε₂ in both, and no such range is 0.05 eV wide. Within that stretch it comes nearest at 2.12 eV, where ε is 6.0 + 21i along a, −6.7 + 20i along b and −12 + 18i along c."]}, "run_times": {"this_property": ["r²SCAN single point with independent-particle optics (14 atoms, 160 k-points, 80-point k-mesh for the optics, 227 bands, k·p interpolation between the k-points): 4.8 min on 4 vCPUs (Intel Xeon)."]}}